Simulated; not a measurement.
{"material": "ZnO with Sr on 33.3% of the cation sites, stress-free", "series": ["ZnO with 16 X on cation sites, in a cell of 48 formula units, stress-free: the element X changes", "ZnO with n Sr on cation sites, in a cell of 48 formula units, stress-free: the number n changes"], "method": "Plane-wave PAW DFT in our DFT code, with static nuclei, in a neutral periodic cell of 48 formula units, Zn32Sr16O48. Structures were searched with the learned potential PET-MAD, which also proposed the steps, and relaxed on r²SCAN+rVV10's forces at the k-point (¼, ¼, ¼). Values in r²SCAN, PBEsol and LDA are each relaxed again in that functional, on its own lattice, and HSE06's are single points on the r²SCAN+rVV10 structures. Energies, gaps and charges are taken on four k-points that include Γ, after a search for lower electronic states, which also tries spin in the main method, and in the others if the gap is narrow. A gap is between the last filled and the first empty level there, a defect's included. The smooth cutoff is centred at 570 eV, or 510 eV in HSE06. The cell's size and c/a are free, and it keeps its hexagonal shape. The cations are in one fixed quasi-random arrangement. VASP 6.6.1 repeated the r²SCAN+rVV10 points at (¼, ¼, ¼) and 600 eV. Coordinations are Hoppe's effective ones, with their weighted bond lengths. The dopants' and vacancies' sites aren't searched again in the reversed state, so it can differ in energy. Uniform reversal is a climbing elastic band on which the columns of atoms along c are held in step. The atoms are otherwise free. A barrier is its top over the starting state. That top wasn't tested for a second unstable direction, so a lower way may lie beside it. The polarisation is half the charge that a reversal moves along c, by Berry phases. Those phases, and the images' and the reversed state's energies, are at (¼, ¼, ¼). The steepest slope is the field along c at which the band's own path would run downhill throughout. Nothing is relaxed in a field, so it only estimates the intrinsic coercive field. Real films switch by nuclei and moving walls, at lower fields. The free path holds no atoms, and its barrier depends on the cell's size. It was searched with PET-MAD, on which its way between the saddles rests. The other methods have only the saddle that is highest in the main one.", "known_errors": ["The checks against measurements give mean differences, for r²SCAN+rVV10 unless another method is named. Our marks were set beforehand. A value's is in brackets, and changes between compositions or stresses have to be within 50% of their size, with 80% going the right way.", "The polarisation, against the remanent one of AlScN, AlBN, AlYN, AlGdN, GaScN and ZnMgO films: 7% off on 15 values (mark 10%); the changes are 37% off; 6 of 6 go the right way. This met our marks.", "The steepest slope of a uniform reversal's energy against its polarisation, in stress-free cells, against alloy films' coercive fields: 4.0 times as large on 9 values (mark 50%). This missed our marks. In clamped AlScN it's 6 times. Films switch by nuclei and moving walls.", "That slope's relative changes, against those of coercive fields: the changes are 39% off; 12 of 14 go the right way. This met our marks.", "Barriers have no measured values. Other dopants weren't checked, nor the effects of vacancies.", "VASP's r²SCAN+rVV10 differs by 1% on 6 barriers (of 228 meV per formula unit on average).", "In undoped crystals, on 24 barriers (of 409 meV per formula unit on average), the differences from the RPA are 3% for r²SCAN+rVV10, 4% for r²SCAN, 8% for PBEsol, 4% for LDA and 2% for HSE06.", "The free path is searched twice, the second time harder, and the lower sound one is kept. ", "Our DFT code warns that the Berry phases' mesh is coarse, but 2×2×4 k-points changed 7 polarisations by 0.2% at most.", "Another quasi-random arrangement of the dopants changed 12 uniform barriers by 4% on average, and 19 meV per formula unit at most."], "doubts": ["Some of these results are doubtful; see the notes after them."], "starting_state": {"r²SCAN+rVV10": {"a_A": 3.456, "c_A": 5.414, "c_over_a": 1.566, "mean_u": 0.3889, "least_and_most_buckling_of_a_column_A": [0.21, 0.8], "volume_per_cation_site_A3": 28.0, "by_element": {"Zn": {"coordination": 3.9, "bond_A": 1.989, "bader_charge_e": 1.25}, "Sr": {"coordination": 4.2, "bond_A": 2.382, "bader_charge_e": 1.54}, "O": {"coordination": 3.2, "bond_A": 2.03, "bader_charge_e": -1.35}}}, "gap_eV": {"r²SCAN+rVV10": 1.89, "HSE06": 3.1}}, "uniform_reversal": {"by the layered hexagonal structure": {"motion": "Each buckled layer flattens, and buckles the other way.", "barrier_meV_per_formula_unit": {"r²SCAN+rVV10": 119.8, "LDA": 124.8, "HSE06": 127.7, "r²SCAN+rVV10 in VASP": 119.5}, "polarisation_uC_per_cm2": {"r²SCAN+rVV10": 67.8, "LDA": 70.2}, "steepest_slope_as_a_field_there_and_back_MV_per_cm": {"r²SCAN+rVV10": [18.0, 20.8], "LDA": [19.0, 21.1]}, "reversed_state's_energy_meV_per_formula_unit": {"r²SCAN+rVV10": -8.0, "LDA": -6.0}, "r²SCAN+rVV10": {"anions'_mean_travel_against_the_cations_A": 1.17, "effective_charge_of_an_anion_over_that_travel_e": -2.02, "images": {"charge_switched_uC_per_cm2": [0.0, 2.3, 5.4, 10.9, 19.6, 33.2, 49.8, 67.4, 86.1, 103.7, 117.2, 125.7, 130.7, 133.6, 135.5], "energy_meV_per_formula_unit": [0.0, 2.2, 10.1, 27.2, 53.8, 84.9, 110.6, 119.9, 109.8, 81.2, 49.0, 23.9, 6.2, -4.4, -8.0], "largest_force_left_eV_per_A": 0.08}}, "top": {"r²SCAN+rVV10": {"a_A": 3.624, "c_A": 4.876, "c_over_a": 1.345, "mean_u": 0.4983, "least_and_most_buckling_of_a_column_A": [-0.03, 0.05], "volume_per_cation_site_A3": 27.73, "by_element": {"Zn": {"coordination": 3.6, "bond_A": 1.997, "bader_charge_e": 1.25}, "Sr": {"coordination": 4.8, "bond_A": 2.404, "bader_charge_e": 1.54}, "O": {"coordination": 3.1, "bond_A": 2.043, "bader_charge_e": -1.35}}}, "gap_eV": {"r²SCAN+rVV10": 1.83, "HSE06": 2.99}}}}, "lowest_free_path_found": {"search": "PET-MAD relaxed 10 paths, towards 1 reversed state. The one that was kept, by its r²SCAN+rVV10 top, began as the route by the layered hexagonal structure, taken by single columns. It has 16 high summits in PET-MAD, of which r²SCAN+rVV10 refined 2.", "barrier_meV_per_formula_unit": {"r²SCAN+rVV10": 10.1, "LDA": 10.1, "HSE06": 3.6, "r²SCAN+rVV10 in VASP": 10.1}, "PET-MAD": {"deepest_well_on_the_way_under_both_polar_states_meV_per_formula_unit": 14}, "r²SCAN+rVV10": {"barrier_eV_per_cell": 0.48, "barrier_over_the_lowest_uniform_one": 0.08, "columns_at_the_top": {"under a fifth of the way": 14, "on their way": 1, "over four fifths of the way": 9}}, "top": {"r²SCAN+rVV10": {"a_A": 3.439, "c_A": 5.566, "c_over_a": 1.618, "mean_u": 0.4605, "least_and_most_buckling_of_a_column_A": [-0.91, 0.87], "volume_per_cation_site_A3": 28.5, "by_element": {"Zn": {"coordination": 3.9, "bond_A": 1.984, "bader_charge_e": 1.24}, "Sr": {"coordination": 4.4, "bond_A": 2.406, "bader_charge_e": 1.55}, "O": {"coordination": 3.1, "bond_A": 2.02, "bader_charge_e": -1.35}}}, "gap_eV": {"r²SCAN+rVV10": 1.78, "HSE06": 2.98}}}, "changes": {"from": "ZnO, stress-free", "the barrier to uniform reversal by the layered hexagonal structure, in meV per formula unit": {"r²SCAN+rVV10": 12.2, "LDA": 0.4, "HSE06": -3.5, "methods_agree_on_the_sign": "no among these, but the wurtzite phase isn't kept in r²SCAN and PBEsol"}, "the barrier on the lowest free path found, in meV per formula unit": {"r²SCAN+rVV10": -56.8, "LDA": -57.1, "HSE06": -52.1, "methods_agree_on_the_sign": "yes among these, but the wurtzite phase isn't kept in r²SCAN and PBEsol"}, "the polarisation that reverses by the layered hexagonal structure, in μC/cm²": {"r²SCAN+rVV10": -17.6, "LDA": -18.1, "methods_agree_on_the_sign": "yes among these, but the wurtzite phase isn't kept in r²SCAN and PBEsol"}}, "r²SCAN+rVV10_structure_at_the_top_by_the_layered_hexagonal_structure": {"cell_A": [[10.873, 0.0, 0.0], [0.0, 12.556, 0.0], [0.0, 0.0, 9.751]], "fractional_positions": {"Zn": "0.0118 0.0386 0.9525; 0.1685 0.2468 0.9735; 0.9942 0.1637 0.2459; 0.9964 0.0231 0.4934; 0.1593 0.2497 0.4763; 0.9847 0.1850 0.7027; 0.1638 0.4115 0.7119; 0.9743 0.6823 0.2149; 0.1527 0.9475 0.2164; 0.9926 0.4966 0.4893; 0.9660 0.6682 0.7161; 0.1379 0.9343 0.7158; 0.3189 0.1574 0.2335; 0.5011 0.3990 0.2417; 0.4985 0.2387 0.4732; 0.3431 0.5040 0.9740; 0.5010 0.7284 0.9573; 0.5757 0.8945 0.2453; 0.5066 0.7453 0.4852; 0.5453 0.8996 0.7054; 0.8383 0.2518 0.9655; 0.6683 0.1622 0.2495; 0.6956 0.0008 0.4796; 0.8262 0.2466 0.4780; 0.6703 0.1611 0.7051; 0.8376 0.4106 0.7093; 0.6653 0.4826 0.9724; 0.8591 0.9189 0.2536; 0.6757 0.4824 0.4728; 0.8095 0.7446 0.4822; 0.6696 0.6528 0.7015; 0.8468 0.9188 0.6933", "Sr": "0.1763 0.4080 0.2229; 0.0079 0.4928 0.9497; 0.0947 0.7984 0.9671; 0.1135 0.7769 0.4725; 0.3719 0.9720 0.9832; 0.4978 0.2488 0.9890; 0.3648 0.9825 0.4667; 0.3109 0.1397 0.7254; 0.5074 0.4105 0.7231; 0.3086 0.6854 0.2179; 0.3382 0.5072 0.4772; 0.3126 0.6972 0.7292; 0.7160 0.0055 0.9712; 0.8505 0.4050 0.2278; 0.7830 0.7669 0.9527; 0.6518 0.6480 0.2246", "O": "0.9986 0.0103 0.2355; 0.1567 0.2239 0.2399; 0.9931 0.1776 0.4774; 0.1455 0.4105 0.4700; 0.9745 0.0267 0.7096; 0.1404 0.2585 0.7090; 0.0006 0.1912 0.9712; 0.2017 0.4014 0.9683; 0.0169 0.5397 0.2270; 0.1176 0.7894 0.2137; 0.9538 0.6488 0.5081; 0.1557 0.9594 0.5221; 0.9988 0.4869 0.7112; 0.1099 0.7750 0.7156; 0.9564 0.6645 0.9269; 0.1671 0.9711 0.9089; 0.3146 0.9978 0.2228; 0.4971 0.2328 0.2420; 0.3284 0.1800 0.4672; 0.5181 0.3955 0.4773; 0.3808 0.9549 0.7204; 0.5099 0.2213 0.7208; 0.3113 0.1601 0.9873; 0.4996 0.4313 0.9792; 0.3641 0.4979 0.2248; 0.4923 0.7707 0.2353; 0.3301 0.7033 0.4712; 0.5638 0.8958 0.4714; 0.3090 0.5010 0.7217; 0.5267 0.7428 0.7093; 0.3359 0.6663 0.9699; 0.5659 0.8691 0.9768; 0.6939 0.0010 0.2355; 0.8317 0.2222 0.2468; 0.6656 0.1574 0.4711; 0.8391 0.4068 0.4744; 0.6883 0.0007 0.7120; 0.8207 0.2518 0.6995; 0.6905 0.1814 0.9832; 0.8151 0.4050 0.9590; 0.6572 0.4656 0.2476; 0.8297 0.7660 0.2355; 0.6576 0.6515 0.4711; 0.8548 0.9145 0.4717; 0.6951 0.5027 0.6945; 0.8080 0.7649 0.6983; 0.6384 0.6307 0.9620; 0.9075 0.9191 0.9730"}}, "notes_on_the_results": {"doubts": ["In r²SCAN, the wurtzite phase had 1 of its 24 columns turn over. It ended with a mean buckling of 0.58 Å, 0 columns flat, and its atoms 0.30 Å rms sideways from their sites.", "In PBEsol, the wurtzite phase had 1 of its 24 columns turn over. It ended with a mean buckling of 0.58 Å, 0 columns flat, and its atoms 0.29 Å rms sideways from their sites.", "In PET-MAD the free path passes through a structure 14 meV per formula unit below both polar states. The barrier that is given counts from the start, and the climb out of that structure is larger.", "On the free path HSE06 has only a point at the r²SCAN+rVV10 top, and is much lower there. Its own top may lie elsewhere on that path and be higher."]}, "run_times": ["one route's r²SCAN+rVV10 relaxations and elastic bands in our DFT code, with starts and steps from PET-MAD (96 atoms): 1,947 s on 8 vCPUs (Intel Xeon).", "a search for paths with PET-MAD, and its r²SCAN+rVV10 saddles in our DFT code, 2 runs (96 atoms): 3,895 to 6,437 s each on 16 vCPUs (Intel Xeon).", "r²SCAN+rVV10 single points in our DFT code, with a search for lower electronic states and Bader charges (96 atoms): 683 s on 8 vCPUs (AMD EPYC).", "the phases, bands and saddle relaxed again in r²SCAN, in our DFT code, with steps from PET-MAD (96 atoms): 468 s on 8 vCPUs (Intel Xeon).", "r²SCAN single points in our DFT code, with a search for lower electronic states (96 atoms): 62 s on 8 vCPUs (Intel Xeon).", "the phases, bands and saddle relaxed again in PBEsol, in our DFT code, with steps from PET-MAD (96 atoms): 114 s on 8 vCPUs (AMD EPYC).", "PBEsol single points in our DFT code, with a search for lower electronic states (96 atoms): 28 s on 8 vCPUs (AMD EPYC).", "the phases, bands and saddle relaxed again in LDA, in our DFT code, with steps from PET-MAD (96 atoms): 619 s on 8 vCPUs (AMD EPYC).", "LDA single points in our DFT code, with a search for lower electronic states (96 atoms): 96 s on 8 vCPUs (Intel Xeon).", "HSE06 single points in our DFT code, with a search for lower electronic states (96 atoms): 999 s on 16 vCPUs (AMD EPYC).", "r²SCAN+rVV10 single points in our DFT code, with a search for lower electronic states and Berry phases (96 atoms): 291 s on 8 vCPUs (AMD EPYC).", "LDA single points in our DFT code, with a search for lower electronic states and Berry phases (96 atoms): 299 s on 8 vCPUs (Intel Xeon)."]}